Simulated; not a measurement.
{"formula": "Ba8PtAu2Zn", "space_group": "P2/m", "property": "plasma frequency and Fermi velocity", "method": {"name": "r²SCAN", "program": "The DFT code and BoltzTraP2 26.3.1", "known_error": "In our tests on 28 metals, its plasma frequencies missed the measured ones by 13% in the median and were mostly too high, most of all in the magnets Fe and FeSn, at 1.7 and 2.6 times the measured."}, "notes": ["BoltzTraP2 interpolated the bands from 5620 irreducible k-points. The sums over the Fermi surface are at 300 K, without spin–orbit coupling. The plasma frequency is Drude's, unscreened. All electrons are taken to have one mean free path λ, which isn't calculated. Correlations that make electrons heavier are left out.", "These are the figures of the magnetic order that is given, and can change much with that order."], "caution": "The crystal's structure or ground state is in some doubt; see the notes after the results.", "structure": {"cell": {"a": 7.697, "b": 9.738, "c": 7.828, "beta": 90.6}, "sites": [["Ba", "2m", 0.2791, 0, 0.6969], ["Ba", "2n", 0.2909, 0.5, 0.6835], ["Ba", "4o", 0.2089, 0.2327, 0.1861], ["Pt", "1a", 0, 0, 0], ["Au", "2l", 0.5, 0.2467, 0.5], ["Zn", "1b", 0, 0.5, 0]], "relaxed_in": "r²SCAN", "starting_structure": "a calculated one from the Alexandria database"}, "values": {"plasma_frequency_eV": 1.9, "rms_fermi_velocity_1e5_m_per_s": 2.87, "resistivity_times_mean_free_path_1e-16_ohm_m2": 42.1, "lowest_plasma_frequency_eV": 1.76, "highest_plasma_frequency_eV": 2.03, "resistivity_times_mean_free_path_along_best_axis_1e-16_ohm_m2": 36.8, "resistivity_times_mean_free_path_along_worst_axis_1e-16_ohm_m2": 48.3, "spin_polarisation_of_current_percent": -2}, "ground_state": {"method": "r²SCAN", "program": "dft", "energy_above_hull_meV_per_atom": 31, "magnetic_order": "ferromagnetic", "kind_of_order_is_decided_in_this_method": false}, "notes_on_the_results": {"notes": ["The plasma frequency is 2.03 eV at 22° from [10−1], 1.90 at 21° from [101] and 1.76 along b, with a root mean square of 1.90.", "The resistivity times λ is 36.8 × 10⁻¹⁶ Ω m² at 18° from [10−1], 42.7 at 17° from [101] and 48.3 along b, with a harmonic mean of 42.1.", "The mean plasma frequency is 1.33 eV for the majority spin and 1.35 eV for the minority spin, which add in squares. In these sums the two spins have 0.43 and 0.39 states per eV and atom, with root-mean-square velocities of 2.77 and 2.98 × 10⁵ m/s. With one relaxation time, the current's spin polarisation is 2%, in favour of the minority spin.", "The remaining notes are on the crystal's structure and ground state.", "The magnetic order is undecided, since no order with opposed spins was tried. DFT often gives a metal weak moments that the real one lacks, so this one's may not be real."]}, "run_times": {"this_property": ["r²SCAN single point with band energies, 23 runs (12 atoms, 150 k-points, spin-polarised): from 2.1 min (bands at 280 k-points) to 4.1 min (bands at 624 k-points) on 16 vCPUs (AMD EPYC), summing to 71 min.", "BoltzTraP2, band interpolation and Boltzmann transport, 5 runs (12 atoms): from 3 s (15 bands, 40 irreducible k-points) to 31 s (16 bands, 2,030 irreducible k-points) on 4 vCPUs (AMD EPYC), summing to 50 s.", "BoltzTraP2, band interpolation and Boltzmann transport (12 atoms, 16 bands, 5,620 irreducible k-points): 77 s on 32 vCPUs (AMD EPYC).", "Together these used 20 vCPU-hours."]}}